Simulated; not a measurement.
{"formula": "MnRhSnO6", "space_group": "P4_2nm", "property": "band gap", "method": {"name": "HSE06, without phonons or spin–orbit coupling", "program": "dft", "known_error": "In our tests on 44 magnetic insulators of 3d metals, HSE06 missed the measured gap, mostly an edge of absorption, by 0.7 eV on average, and was usually too wide."}, "notes": ["The least direct gap is taken within one spin.", "HSE06's band edges were sought on its k-mesh, at points where the ground state's bands lie at or near their edges, and where its own levels pointed to a narrower gap. So a place that symmetry doesn't fix is usually taken from those bands, and is only rough.", "Spin–orbit coupling, which is left out, may change this gap.", "An atomic sphere holds only a third to three quarters of a 4d or 5d ion's spin.", "Coordinates of k are in the reciprocal axes of the conventional cell.", "The remaining notes are on the crystal's structure and ground state.", "The magnetic orders were compared without spin–orbit coupling, which is strong on Rh, and can change which is lowest.", "r²SCAN+U can choose the wrong magnetic order, or give one to a crystal that really has none."], "caution": "Some of these results are doubtful; see the notes after them.", "values": {"band_gap_eV": 1.56, "gap_type": "indirect", "valence_top_at": "Z", "conduction_bottom_at": "near k = (0.32, 0, 0)", "least_direct_gap_eV": 1.62, "least_direct_gap_at": "near k = (0.25, 0, 0)", "band_gap_with_spin_orbit_eV": null, "sizes_of_the_largest_moments_within_atomic_spheres_μB": {"Mn": 2.66, "Rh": 0.56, "O": 0.11}}, "structure": {"cell": {"a": 4.55, "c": 9.236}, "sites": [["Mn", "2a", 0, 0, 0], ["Rh", "2a", 0, 0, 0.3339], ["Sn", "2a", 0, 0, 0.6655], ["O", "4c", 0.1846, 0.1846, 0.1598], ["O", "4c", 0.1963, 0.1963, 0.8403], ["O", "4c", 0.2034, 0.2034, 0.4967]], "relaxed_in": "r²SCAN+U (U = 1.7 eV on Mn)", "starting_structure": "a calculated one from the Alexandria database"}, "ground_state": {"method": "r²SCAN+U", "program": "dft", "energy_above_hull_meV_per_atom": 80, "band_gap_eV": 0.21, "band_gap_with_spin_orbit_eV": 0.21, "magnetic_order": "ferrimagnetic"}, "notes_on_the_results": {"notes": ["Both edges belong to the majority spin.", "HSE06 can hold up moments and open a false gap in a compound of a 4d or 5d metal that is really a metal, as many ruthenates and molybdates are.", "HSE06 with spin–orbit coupling isn't set up here for magnets. The change that the coupling makes in r²SCAN+U would leave a gap of 1.56 eV, but what it does to this partly filled shell there needn't hold in HSE06."]}, "run_times": {"this_property": ["HSE06 single point with band energies, 2 runs (18 atoms, 75 k-points, spin-polarised): 93 s (bands at 8 k-points) and 2.4 min (bands at 17 k-points) on 16 vCPUs (AMD EPYC)."]}}